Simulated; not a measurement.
{"formula": "Ba2Sr2As2O", "space_group": "I4/mmm", "property": "band gap", "method": {"name": "HSE06, without phonons or spin–orbit coupling, but for the values that name the coupling", "program": "dft", "known_error": "In our tests on 150 semiconductors to which it gave 1 to 4 eV, HSE06 missed the measured gap by 0.3 eV on average, and was up to about 1 eV too narrow in ionic ones."}, "notes": ["The change that spin–orbit coupling makes to the gap is from HSE06 made self-consistent with it.", "In our tests on 16 gaps under 4 eV, HSE06 with the coupling was 0.2 eV narrower than measured on average, and it can be 1 eV narrower in an ionic crystal.", "Coordinates of k are in the reciprocal axes of the conventional cell."], "structure": {"cell": {"a": 4.904, "c": 17.041}, "sites": [["Ba", "4e", 0, 0, 0.1717], ["Sr", "4c", 0, 0.5, 0], ["As", "4e", 0, 0, 0.3691], ["O", "2a", 0, 0, 0]], "relaxed_in": "r²SCAN+rVV10", "starting_structure": "a calculated one, made by putting other elements into a structure from the Materials Project or the Crystallography Open Database and relaxing it with the learned potential PET-OMat"}, "values": {"band_gap_eV": 1.19, "gap_type": "direct", "valence_top_at": "zone-boundary point k = (0, 0, 1)", "conduction_bottom_at": "zone-boundary point k = (0, 0, 1)", "least_direct_gap_eV": 1.19, "band_gap_with_spin_orbit_eV": 1.07, "least_direct_gap_with_spin_orbit_eV": 1.07}, "ground_state": {"method": "r²SCAN+rVV10", "program": "dft", "energy_above_hull_meV_per_atom": 0, "band_gap_eV": 0.88, "magnetic_order": "none"}, "run_times": {"this_property": ["HSE06 single point (7 atoms, 72 k-points): 12 s on 16 vCPUs (AMD EPYC).", "r²SCAN+SOC single point with band energies (7 atoms, 75 k-points, with a search for the band edges over many further k-points): 9 s on 16 vCPUs (AMD EPYC).", "HSE06+SOC single point (7 atoms, 72 k-points): 93 s on 16 vCPUs (AMD EPYC).", "r²SCAN single point, 2 runs (7 atoms): 5 s (75 k-points) and 7 s (243 k-points) on 4 vCPUs (AMD EPYC).", "r²SCAN single point with band energies, 2 runs (7 atoms, 75 k-points): 4 s (bands at 10 k-points) and 7 s (bands at 50 k-points) on 4 vCPUs (AMD EPYC).", "Together these used 32 vCPU-minutes."]}}